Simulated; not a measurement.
{"formula": "Sn2VF8", "space_group": "C2/m", "property": "refractive index and optical absorption", "method": {"name": "r²SCAN+U+rVV10 by independent particles, moved to HSE06's gap, without excitons, local fields, phonons or spin–orbit coupling", "program": "dft", "known_error": "We have no test on magnets, and in our tests on 54 other crystals with direct gaps over 1.2 eV, it missed the refractive index measured below the gap by 3% on average."}, "notes": ["In a magnet one shift for all transitions is crude, and those within an ion's own shell, which colour many such crystals, are missing. Local fields would lower the index and the absorption most for light polarised perpendicular to its layers. In our tests on four layered semiconductors, that index less the one within the layers was 0.2 to 0.6 too high, so a large birefringence may be half the real one, and a small one many times too small or of the wrong sign.", "The onsets share the error of HSE06's gap. In our tests on 44 magnetic insulators of 3d metals, HSE06 missed the measured gap, mostly an edge of absorption, by 0.7 eV on average, and was usually too wide.", "Coordinates of k are in the reciprocal axes of the conventional cell.", "The remaining notes are on the crystal's structure and ground state.", "In our tests on five chlorides and bromides, the gap in r²SCAN with a U was up to 1.5 eV too narrow. We have tested no fluoride, whose gap may be several eV too narrow.", "r²SCAN+U+rVV10 can choose the wrong magnetic order, or give one to a crystal that really has none.", "A U can give moments to a compound with one d electron that really has none, as it does the metal SrVO₃, and VO₂, whose ions really pair."], "caution": "The crystal's structure or ground state is in some doubt; see the notes after the results.", "values": {"refractive_index_at_long_wavelengths": 1.78, "electronic_permittivity": 3.15, "refractive_index_at_589_nm": 1.82, "refractive_index_at_589_nm_by_polarisation": {"at 35° from c": 1.78, "at 15° from a": 1.84, "along b": 1.85}, "birefringence_at_long_wavelengths": 0.059, "birefringence_at_589_nm": 0.066, "abbe_number": 20, "onset_of_direct_absorption_at_1_per_μm_eV": 3.02, "onset_above_band_gap_eV": 0.25, "onset_of_direct_absorption_at_10_per_μm_eV": 5.13, "direct_absorption_at_589_nm_per_μm": 0, "efficiency_of_an_ideal_solar_cell_0.5_μm_thick_by_direct_absorption_percent": 3.7}, "structure": {"cell": {"a": 10.962, "b": 7.099, "c": 4.525, "beta": 110.1}, "sites": [["Sn", "4i", 0.3556, 0, 0.6488], ["V", "2a", 0, 0, 0], ["F", "4i", 0.1384, 0, 0.8814], ["F", "4i", 0.432, 0, 0.1844], ["F", "8j", 0.0824, 0.1904, 0.2946]], "relaxed_in": "r²SCAN+U+rVV10 (U = 1 eV on V)", "starting_structure": "a calculated one from the Alexandria database"}, "ground_state": {"method": "r²SCAN+U+rVV10", "program": "dft", "energy_above_hull_meV_per_atom": 101, "magnetic_order": "ferromagnetic", "kind_of_order_is_decided_in_this_method": false}, "notes_on_the_results": {"notes": ["Every transition is moved up by 1.35 eV, which makes the least direct gap 2.82 eV, as in HSE06. The band gap in HSE06 is 2.77 eV, and without a phonon or the flip of a spin nothing is absorbed between the two.", "The transition across r²SCAN+U+rVV10's least direct gap, at the zone-boundary point k = (0, 0, 0.5), is forbidden or nearly so: its Kane energy 2|p|²/m is under 0.01 eV. The first transition at that point whose mean Kane energy is 1 eV or more lies 3.02 eV higher.", "Some polarisation reaches 1 per μm at 2.95 eV, and at 3.47 eV all of them do, a spread of 0.52 eV. The first polarisation lies along b and the last at 25° from c, 90° apart. In between, the strongest absorption falls back to 1.3 per μm, at 3.24 eV.", "Up to 10 eV, the mean ε₂, smoothed by 0.1 eV, has peaks of 0.51 at 3.6 eV, 0.38 at 4.2 eV, 3.4 at 6.0 eV and 4.5 at 6.7 eV.", "Sunlight (AM1.5G) offers 3.4 mA/cm² above the band gap of 2.77 eV, of which a film 500 nm thick on a mirror, with no reflection at its front, absorbs 1.6 by direct transitions. With only the radiative loss of a perfect absorber with that gap, a film's efficiency would be 3.7%.", "The remaining notes are on the crystal's structure and ground state.", "The crystal's relaxation moved far from the starting structure.", "The magnetic order is undecided, since the lowest states are too close to rank with confidence.", "The gap depends on the order: in r²SCAN+U+rVV10 and on the same k-points, another state, with opposed spins and no net moment, has a gap that is 0.09 eV wider."]}, "run_times": {"this_property": ["HSE06 single point with band energies (11 atoms, 45 k-points, bands at 6 k-points, spin-polarised): 29 s on 16 vCPUs (AMD EPYC).", "r²SCAN+U+rVV10 single point with independent-particle optics (11 atoms, 252 k-points, 63-point k-mesh for the optics, 90 bands, k·p interpolation between the k-points, spin-polarised): 34 s on 16 vCPUs (AMD EPYC).", "r²SCAN+U+rVV10 single point with independent-particle optics (11 atoms, 252 k-points, 1 k-point for the optics, 20 empty bands, spin-polarised): 32 s on 16 vCPUs (AMD EPYC).", "Together these used 25 vCPU-minutes."]}}